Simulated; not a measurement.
{"formula": "Sr2CeMnO6", "space_group": "P2_1/c", "property": "electric field gradients and quadrupole couplings", "method": {"name": "r²SCAN+U (U = 1 eV on Ce and 1.7 eV on Mn)", "program": "dft", "known_error": "In our tests on 74 crystals, none a known magnet or with a U, 83 quadrupole couplings lay typically 10% from the measured ones, but small ones can be far off, and in four salts with nearly degenerate d orbitals Fe's Mössbauer splittings were mostly 1.6 to 3 times too large."}, "notes": ["The gradients are for atoms at rest. Vzz is the tensor's principal value of largest size. A coupling is the size of eQVzz/h, for the isotope's tabulated quadrupole moment Q (Stone, IAEA, INDC(NDS)-0833, 2021). A site's number counts its element's sites in the structure's order.", "Spin–orbit coupling is left out, which can move the gradients at and beside Ce. In our tests it moved some heavy elements' by next to nothing, and Bi's in Bi₂Se₃ by over half.", "The gradients are those of the magnetic state, whose order, uneven filling of the orbitals or slight distortion can give a site a gradient or an asymmetry that the structure's symmetry forbids. Where it makes a site's atoms differ, the largest is given. An NQR line leaves out the hyperfine field of that order, which would split it.", "The remaining notes are on the crystal's structure and ground state.", "In our tests on oxides, the gap in r²SCAN with a U missed measured ones by 0.5 eV on average, and was about as often too wide as too narrow.", "r²SCAN+U can choose the wrong magnetic order, or give one to a crystal that really has none."], "structure": {"cell": {"a": 5.761, "b": 5.744, "c": 9.921, "beta": 125.07}, "sites": [["Sr", "4e", 0.258, 0.0241, 0.7519], ["Ce", "2a", 0, 0, 0], ["Mn", "2d", 0.5, 0, 0.5], ["O", "4e", 0.2046, 0.0108, 0.2687], ["O", "4e", 0.2766, 0.7059, 0.0341], ["O", "4e", 0.3311, 0.2393, 0.034]], "relaxed_in": "r²SCAN+U (U = 1 eV on Ce and 1.7 eV on Mn)", "starting_structure": "a calculated one from the Alexandria database"}, "values": {"sites": {"Sr": {"Vzz_1e21_V_per_m2": -3.99, "asymmetry": 0.52, "isotope": "87Sr", "quadrupole_coupling_size_MHz": 29.4, "highest_NQR_line_MHz": 4.79}, "Ce": {"Vzz_1e21_V_per_m2": null}, "Mn": {"Vzz_1e21_V_per_m2": -0.153, "asymmetry": 0.77, "Vzz_axis": "at 21° to its shortest bond (to O)", "isotope": "55Mn", "quadrupole_coupling_size_MHz": 1.22, "highest_NQR_line_MHz": 0.335}, "O1": {"Vzz_1e21_V_per_m2": 5.57, "asymmetry": 0.19, "isotope": "17O", "quadrupole_coupling_size_MHz": 3.45, "highest_NQR_line_MHz": 1.03}, "O2": {"Vzz_1e21_V_per_m2": 5.46, "asymmetry": 0.21, "isotope": "17O", "quadrupole_coupling_size_MHz": 3.38, "highest_NQR_line_MHz": 1.0}, "O3": {"Vzz_1e21_V_per_m2": 5.5, "asymmetry": 0.23, "isotope": "17O", "quadrupole_coupling_size_MHz": 3.41, "highest_NQR_line_MHz": 1.01}}}, "ground_state": {"method": "r²SCAN+U", "program": "dft", "energy_above_hull_meV_per_atom": 47, "magnetic_order": "antiferromagnetic"}, "notes_on_the_results": {"notes": ["In 10²¹ V/m², Vzz comes out as −2.12 (asymmetry 0.77) at Ce. That isn't given as a value, since the f shell may be partly filled, and this calculation can't be relied on for which of its orbitals are filled.", "By Löwdin's projections, Mn's d orbitals hold 4.95 electrons, and dxy + dx²−y² − (dxz + dyz)/2 − dz² is 0.00, with z along the axis of Vzz. These counts move charge from anions to cations, so they compare only between sites with like neighbours, and to about 0.03 electron. A positive imbalance makes Vzz more positive, but uneven p orbitals, which aren't counted, often outweigh it."]}, "run_times": {"this_property": ["r²SCAN+U single point with electric field gradients (20 atoms, 150 k-points, spin-polarised): 28 s on 16 vCPUs (AMD EPYC).", "r²SCAN+U single point (20 atoms, 150 k-points, spin-polarised): 35 s on 16 vCPUs (AMD EPYC).", "Together these used 17 vCPU-minutes."]}}